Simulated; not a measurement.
{"formula": "ZrCo2Al5", "space_group": "I4/mmm", "property": "relaxed structure and formation energy", "method": {"name": "r²SCAN", "program": "dft", "known_error": "On magnetic metals in our tests, it missed measured formation enthalpies by 0.08 eV per atom and volumes by 2% on average. Its competing phases and elements may have used any of our builds. Put on one zero, their energies agreed within 0.13 meV per atom in nine of ten, but about one magnetic run in fifty ended in another state."}, "notes": ["A learned potential took the relaxation's first steps, and DFT finished it. No distortion of lower symmetry was looked for, except any that an order of spins or orbitals brings, so the crystal may be unstable against one.", "The hull is built from a list of measured and predicted phases of these elements, in the same method. Most of those were relaxed by a learned potential and then loosely by DFT, which in a few left the potential's cell as it was.", "In our tests the cohesive energies of 22 transition metals missed by 0.4 eV per atom on average, and a compound carries its elements' errors in proportion.", "The states at the Fermi level are averaged over about 0.1 eV.", "A label such as Al1 counts that element's sites, in the structure's order.", "The formation energy is relative to ω-Zr (lower in r²SCAN than its usual form), ferromagnetic fcc Co (lower in r²SCAN than its usual form) and fcc Al.", "Our list of phases has no other structure of this formula, so none was compared.", "r²SCAN puts the magnetic metals Cr, Fe and Co too low in energy beside many of their compounds, so one that has been made can seem unstable, most of all where that element is among its competing phases. In our tests, the formation energies of CoSb, Co₂P, Zr₂Co, HfCo₂, FeGe, FeSi and Cr₃Si lay about 0.1 to 0.2 eV per atom above measured ones, but those of Pt's alloys with Cr or Fe (CrPt₃, FePt, FePt₃ and Fe₃Pt) lay about as far below."], "caution": "Some of these results are doubtful; see the notes after them.", "structure": {"cell": {"a": 3.959, "c": 14.611}, "sites": [["Zr", "2a", 0, 0, 0], ["Co", "4e", 0, 0, 0.2408], ["Al", "2b", 0, 0, 0.5], ["Al", "8g", 0, 0.5, 0.1509]], "relaxed_in": "r²SCAN", "before_relaxation": {"source": "a calculated one, made by putting other elements into a structure from the Materials Project or the Crystallography Open Database and relaxing it with the learned potential PET-OMat", "space_group": "I4/mmm", "cell": {"a": 3.996, "c": 14.59}, "sites": [["Zr", "2a", 0, 0, 0], ["Co", "4e", 0, 0, 0.2397], ["Al", "2b", 0, 0, 0.5], ["Al", "8g", 0, 0.5, 0.15]]}}, "values": {"formation_energy_eV_per_atom": -0.517, "energy_above_hull_meV_per_atom": 14, "cohesive_energy_eV_per_atom": 4.66, "band_gap_eV": 0.0, "states_at_fermi_level_per_eV_per_atom": 0.4, "unenhanced_sommerfeld_coefficient_mJ_per_K2_per_mol_of_atoms": 0.93, "density_g_per_cm3": 4.99, "volume_Å3_per_atom": 14.32, "magnetic_order": "ferromagnetic", "kind_of_order_is_decided_in_this_method": false, "net_moment_μB_per_formula_unit": 0.46, "dimensions_of_bonding": 3, "is_polar": false, "nearest_neighbours_Å": {"Co–Al": 2.38, "Zr–Al": 2.8}, "neighbours": {"Zr": "12 Al (4 at 2.80 and 8 at 2.96 Å) [cuboctahedron]", "Co": "8 Al (4 at 2.38 and 4 at 2.53 Å) and 4 Co at 2.81 Å [distorted cuboctahedron]", "Al1": "4 Zr at 2.80 Å and 8 Al at 2.96 Å [cuboctahedron]", "Al2": "4 Co (2 at 2.38 and 2 at 2.53 Å), 7 Al (4 at 2.80, 1 at 2.90 and 2 at 2.96 Å) and 2 Zr at 2.96 Å"}, "shortest_distances_of_other_pairs_Å": {"Zr–Co": 3.52, "Zr–Zr": 3.96}, "lowest_mixture_of_other_formulas": [{"formula": "ZrCoAl5", "space_group": "P4/mmm", "share_of_atoms": 0.438, "formation_energy_eV_per_atom": -0.494, "structure_is_by_analogy": true}, {"formula": "CoAl", "space_group": "Pm-3m", "share_of_atoms": 0.375, "formation_energy_eV_per_atom": -0.537, "structure_is_from": "the Materials Project"}, {"formula": "ZrAl2", "space_group": "P6_3/mmc", "share_of_atoms": 0.188, "formation_energy_eV_per_atom": -0.607, "structure_is_from": "the Materials Project"}], "energy_above_that_mixture_meV_per_atom": 14}, "notes_on_the_results": {"notes": ["The relaxed crystal is itself among the listed phases, one built by analogy with a form of ZrNi₂Al₅.", "The magnetic order is undecided, since the lowest states are too close to rank with confidence. DFT often gives a metal weak moments that the real one lacks, so this one's may not be real."]}, "run_times": {"relaxation_and_ground_state": ["The learned potential PET-OMat, first guess at the structure, which DFT may not use (8 atoms): 9 s on 4 vCPUs (AMD EPYC).", "r²SCAN single point, 9 runs: from 6 s (8 atoms, 72 k-points, spin-polarised) to 21 s (16 atoms, 196 k-points, spin-polarised, light settings) on 4 vCPUs (AMD EPYC), summing to 1.9 min.", "r²SCAN single point, 5 runs (16 atoms, spin-polarised): from 10 s (200 k-points, light settings) to 29 s (288 k-points, light settings) on 16 vCPUs (AMD EPYC), summing to 91 s.", "r²SCAN relaxation, 2 runs (spin-polarised): 11 s (8 atoms, 400 k-points, 5 steps) and 17 s (16 atoms, 196 k-points, 4 steps) on 16 vCPUs (AMD EPYC).", "r²SCAN single point (16 atoms, 196 k-points, spin-polarised, light settings): 74 s on 4 vCPUs (AMD EPYC).", "r²SCAN single point with band energies (8 atoms, 784 k-points, bands at 172 k-points, spin-polarised): 13 s on 16 vCPUs (AMD EPYC).", "Together these used 48 vCPU-minutes."]}}